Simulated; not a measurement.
{"series": "Core levels after adsorption of ZrCl4 on AlN(10-10)", "what_changes": "how the surface is ended", "about": "These values are gathered from the members' own records, and the series may have further members that aren't given here. A pair of members is compared in the methods that have both. The methods disagree on it if two put it in opposite orders, each by more than any stated margin, and it's otherwise too close to tell if one is within that margin. Signs are counted likewise. A percentage is null where the mean size is within the margin. Agreement between methods doesn't show that they're right.", "quantities": [{"quantity": "Zr 3d5/2 binding energy from the clean face's vacuum level, in eV", "methods_and_checks": ["Plane-wave PAW DFT in VASP 6.6.1, as the difference of total energies with and without a core hole, corrected on a surface for the hole's periodic images. Each functional takes the same structure, which r²SCAN+rVV10 in our DFT code relaxed, mostly from a learned potential's proposal. Each element's binding energies are tied to one measured line, so the functionals' agreement on their size shows little, and it's their changes between members that test them. The runs have a frozen core, and on our test molecules r²SCAN's 2p shifts of Al, Si, P and S were on average 6 to 7% larger than all-electron PySCF's, by up to 0.6 eV, and some metals' were off by as large a share or more. A small shift whose initial- and final-state parts nearly cancel can be off by a larger one. A member with unlike atoms of an element gives the sort that its note names. Unless the quantity names an element, that atom can be of another element from one member to the next, as the one that binds comes first. Outside metals each face has its own zero, its vacuum level, so a change of binding energy between faces includes that of their potentials, and spectra wouldn't show it as it stands. Members can differ in their site and coverage, and their own records have the known errors."], "members": [{"member": "bare AlN(10-10)", "note": "3d5/2 of Zr in ZrCl4, bonded to 4 Cl, and to 2 N of the surface; its own record has a doubt; its sort is unchecked against measurements. Its energy was slow to settle, probably as electrons drifted into a level that the hole pulls down, so every functional's value may include some or all of that transfer. Its values, but for PBEsol's, are from a second start, which stops sooner, with less transfer of electrons, and where a transfer is real the first may be the better.", "r²SCAN": 187.26, "HSE06": 187.28, "PBEsol": 186.85}, {"member": "AlN(10-10), with one NH₂ on each top Al and one H on each top N", "note": "3d5/2 of Zr in ZrCl4, bonded to 4 Cl, and to 2 N of the surface; its sort is unchecked against measurements", "r²SCAN": 186.2, "HSE06": 186.2, "PBEsol": 185.73}, {"member": "AlN(10-10), with one OH on each top Al and one H on each top N", "note": "3d5/2 of Zr in ZrCl4, bonded to 4 Cl, and to 2 O of the surface; its sort is unchecked against measurements", "r²SCAN": 187.18, "HSE06": 187.2, "PBEsol": 186.7}], "agreement": {"margin": 0.1, "all methods": {"on_each_member's_sign": {"agree": 3, "disagree": 0}, "on_each_pair's_order": {"agree": 2, "disagree": 0, "too_close_to_tell": 1}}, "HSE06 against r²SCAN": {"on_each_member's_sign": {"agree": 3, "disagree": 0}, "on_each_pair's_order": {"agree": 2, "disagree": 0, "too_close_to_tell": 1}, "mean_difference": 0.0133, "mean_absolute_difference_as_percent_of_the_mean_size": 0.0, "mean_absolute_difference_in_changes_between_members_as_percent_of_their_mean_size": 1.9}, "PBEsol against r²SCAN": {"on_each_member's_sign": {"agree": 3, "disagree": 0}, "on_each_pair's_order": {"agree": 2, "disagree": 0, "too_close_to_tell": 1}, "mean_difference": -0.453, "mean_absolute_difference_as_percent_of_the_mean_size": 0.2, "mean_absolute_difference_in_changes_between_members_as_percent_of_their_mean_size": 6.6}}}, {"quantity": "shift from free ZrCl4's Zr bonded to 4 Cl, in eV", "methods_and_checks": ["Plane-wave PAW DFT in VASP 6.6.1, as the difference of total energies with and without a core hole, corrected on a surface for the hole's periodic images. Each functional takes the same structure, which r²SCAN+rVV10 in our DFT code relaxed, mostly from a learned potential's proposal. Each element's binding energies are tied to one measured line, so the functionals' agreement on their size shows little, and it's their changes between members that test them. The runs have a frozen core, and on our test molecules r²SCAN's 2p shifts of Al, Si, P and S were on average 6 to 7% larger than all-electron PySCF's, by up to 0.6 eV, and some metals' were off by as large a share or more. A small shift whose initial- and final-state parts nearly cancel can be off by a larger one. A member with unlike atoms of an element gives the sort that its note names. Unless the quantity names an element, that atom can be of another element from one member to the next, as the one that binds comes first. Outside metals each face has its own zero, its vacuum level, so a change of binding energy between faces includes that of their potentials, and spectra wouldn't show it as it stands. Members can differ in their site and coverage, and their own records have the known errors."], "members": [{"member": "bare AlN(10-10)", "note": "3d5/2 of Zr in ZrCl4, bonded to 4 Cl, and to 2 N of the surface; counted from free ZrCl4's Zr bonded to 4 Cl; its own record has a doubt; its sort is unchecked against measurements. Its energy was slow to settle, probably as electrons drifted into a level that the hole pulls down, so every functional's value may include some or all of that transfer. Its values, but for PBEsol's, are from a second start, which stops sooner, with less transfer of electrons, and where a transfer is real the first may be the better.", "r²SCAN": -2.09, "HSE06": -2.07, "PBEsol": -2.1}, {"member": "AlN(10-10), with one NH₂ on each top Al and one H on each top N", "note": "3d5/2 of Zr in ZrCl4, bonded to 4 Cl, and to 2 N of the surface; counted from free ZrCl4's Zr bonded to 4 Cl; its sort is unchecked against measurements", "r²SCAN": -3.15, "HSE06": -3.15, "PBEsol": -3.22}, {"member": "AlN(10-10), with one OH on each top Al and one H on each top N", "note": "3d5/2 of Zr in ZrCl4, bonded to 4 Cl, and to 2 O of the surface; counted from free ZrCl4's Zr bonded to 4 Cl; its sort is unchecked against measurements", "r²SCAN": -2.17, "HSE06": -2.15, "PBEsol": -2.26}], "agreement": {"margin": 0.1, "all methods": {"on_each_member's_sign": {"agree": 3, "disagree": 0}, "on_each_pair's_order": {"agree": 2, "disagree": 0, "too_close_to_tell": 1}}, "HSE06 against r²SCAN": {"on_each_member's_sign": {"agree": 3, "disagree": 0}, "on_each_pair's_order": {"agree": 2, "disagree": 0, "too_close_to_tell": 1}, "mean_difference": 0.0133, "mean_absolute_difference_as_percent_of_the_mean_size": 0.5, "mean_absolute_difference_in_changes_between_members_as_percent_of_their_mean_size": 1.9}, "PBEsol against r²SCAN": {"on_each_member's_sign": {"agree": 3, "disagree": 0}, "on_each_pair's_order": {"agree": 2, "disagree": 0, "too_close_to_tell": 1}, "mean_difference": -0.0567, "mean_absolute_difference_as_percent_of_the_mean_size": 2.3, "mean_absolute_difference_in_changes_between_members_as_percent_of_their_mean_size": 7.5}}}, {"quantity": "Cl 2p3/2 binding energy from the clean face's vacuum level, in eV", "methods_and_checks": ["Plane-wave PAW DFT in VASP 6.6.1, as the difference of total energies with and without a core hole, corrected on a surface for the hole's periodic images. Each functional takes the same structure, which r²SCAN+rVV10 in our DFT code relaxed, mostly from a learned potential's proposal. Each element's binding energies are tied to one measured line, so the functionals' agreement on their size shows little, and it's their changes between members that test them. The runs have a frozen core, and on our test molecules r²SCAN's 2p shifts of Al, Si, P and S were on average 6 to 7% larger than all-electron PySCF's, by up to 0.6 eV, and some metals' were off by as large a share or more. A small shift whose initial- and final-state parts nearly cancel can be off by a larger one. A member with unlike atoms of an element gives the sort that its note names. Unless the quantity names an element, that atom can be of another element from one member to the next, as the one that binds comes first. Outside metals each face has its own zero, its vacuum level, so a change of binding energy between faces includes that of their potentials, and spectra wouldn't show it as it stands. Members can differ in their site and coverage, and their own records have the known errors."], "members": [{"member": "bare AlN(10-10)", "note": "2p3/2 of Cl in ZrCl4, bonded to Zr, and to Al of the surface; its sort is unchecked against measurements", "r²SCAN": 204.4, "HSE06": 204.39, "PBEsol": 204.4}, {"member": "AlN(10-10), with one NH₂ on each top Al and one H on each top N", "note": "2p3/2 of Cl in ZrCl4, bonded to Zr; its sort is unchecked against measurements", "r²SCAN": 202.49, "HSE06": 202.49, "PBEsol": 202.5}, {"member": "AlN(10-10), with one OH on each top Al and one H on each top N", "note": "2p3/2 of Cl in ZrCl4, bonded to Zr; its sort is unchecked against measurements", "r²SCAN": 203.19, "HSE06": 203.2, "PBEsol": 203.19}], "agreement": {"margin": 0.1, "all methods": {"on_each_member's_sign": {"agree": 3, "disagree": 0}, "on_each_pair's_order": {"agree": 3, "disagree": 0}}, "HSE06 against r²SCAN": {"on_each_member's_sign": {"agree": 3, "disagree": 0}, "on_each_pair's_order": {"agree": 3, "disagree": 0}, "mean_difference": 0.0, "mean_absolute_difference_as_percent_of_the_mean_size": 0.0, "mean_absolute_difference_in_changes_between_members_as_percent_of_their_mean_size": 1.0}, "PBEsol against r²SCAN": {"on_each_member's_sign": {"agree": 3, "disagree": 0}, "on_each_pair's_order": {"agree": 3, "disagree": 0}, "mean_difference": 0.00333, "mean_absolute_difference_as_percent_of_the_mean_size": 0.0, "mean_absolute_difference_in_changes_between_members_as_percent_of_their_mean_size": 0.5}}}, {"quantity": "shift from free ZrCl4's Cl bonded to Zr, in eV", "methods_and_checks": ["Plane-wave PAW DFT in VASP 6.6.1, as the difference of total energies with and without a core hole, corrected on a surface for the hole's periodic images. Each functional takes the same structure, which r²SCAN+rVV10 in our DFT code relaxed, mostly from a learned potential's proposal. Each element's binding energies are tied to one measured line, so the functionals' agreement on their size shows little, and it's their changes between members that test them. The runs have a frozen core, and on our test molecules r²SCAN's 2p shifts of Al, Si, P and S were on average 6 to 7% larger than all-electron PySCF's, by up to 0.6 eV, and some metals' were off by as large a share or more. A small shift whose initial- and final-state parts nearly cancel can be off by a larger one. A member with unlike atoms of an element gives the sort that its note names. Unless the quantity names an element, that atom can be of another element from one member to the next, as the one that binds comes first. Outside metals each face has its own zero, its vacuum level, so a change of binding energy between faces includes that of their potentials, and spectra wouldn't show it as it stands. Members can differ in their site and coverage, and their own records have the known errors."], "members": [{"member": "bare AlN(10-10)", "note": "2p3/2 of Cl in ZrCl4, bonded to Zr, and to Al of the surface; counted from free ZrCl4's Cl bonded to Zr; its sort is unchecked against measurements", "r²SCAN": -1.59, "HSE06": -1.63, "PBEsol": -1.61}, {"member": "AlN(10-10), with one NH₂ on each top Al and one H on each top N", "note": "2p3/2 of Cl in ZrCl4, bonded to Zr; counted from free ZrCl4's Cl bonded to Zr; its sort is unchecked against measurements", "r²SCAN": -3.51, "HSE06": -3.54, "PBEsol": -3.51}, {"member": "AlN(10-10), with one OH on each top Al and one H on each top N", "note": "2p3/2 of Cl in ZrCl4, bonded to Zr; counted from free ZrCl4's Cl bonded to Zr; its sort is unchecked against measurements", "r²SCAN": -2.81, "HSE06": -2.82, "PBEsol": -2.82}], "agreement": {"margin": 0.1, "all methods": {"on_each_member's_sign": {"agree": 3, "disagree": 0}, "on_each_pair's_order": {"agree": 3, "disagree": 0}}, "HSE06 against r²SCAN": {"on_each_member's_sign": {"agree": 3, "disagree": 0}, "on_each_pair's_order": {"agree": 3, "disagree": 0}, "mean_difference": -0.0267, "mean_absolute_difference_as_percent_of_the_mean_size": 1.0, "mean_absolute_difference_in_changes_between_members_as_percent_of_their_mean_size": 1.6}, "PBEsol against r²SCAN": {"on_each_member's_sign": {"agree": 3, "disagree": 0}, "on_each_pair's_order": {"agree": 3, "disagree": 0}, "mean_difference": -0.01, "mean_absolute_difference_as_percent_of_the_mean_size": 0.4, "mean_absolute_difference_in_changes_between_members_as_percent_of_their_mean_size": 1.0}}}, {"quantity": "shift from the substrate's own line, of a surface atom that the species has changed, in eV", "methods_and_checks": ["Plane-wave PAW DFT in VASP 6.6.1, as the difference of total energies with and without a core hole, corrected on a surface for the hole's periodic images. Each functional takes the same structure, which r²SCAN+rVV10 in our DFT code relaxed, mostly from a learned potential's proposal. Each element's binding energies are tied to one measured line, so the functionals' agreement on their size shows little, and it's their changes between members that test them. The runs have a frozen core, and on our test molecules r²SCAN's 2p shifts of Al, Si, P and S were on average 6 to 7% larger than all-electron PySCF's, by up to 0.6 eV, and some metals' were off by as large a share or more. A small shift whose initial- and final-state parts nearly cancel can be off by a larger one. A member with unlike atoms of an element gives the sort that its note names. Unless the quantity names an element, that atom can be of another element from one member to the next, as the one that binds comes first. Outside metals each face has its own zero, its vacuum level, so a change of binding energy between faces includes that of their potentials, and spectra wouldn't show it as it stands. Members can differ in their site and coverage, and their own records have the known errors."], "members": [{"member": "bare AlN(10-10)", "note": "2p3/2 of surface Al bonded to 3 N, and to Cl of the species; the mean of 2 at 0.53 and 2 at 1.25 in r²SCAN; its sort is unchecked against measurements", "r²SCAN": 0.89, "HSE06": 0.93, "PBEsol": 0.82}, {"member": "AlN(10-10), with one NH₂ on each top Al and one H on each top N", "note": "1s of surface N bonded to 2 H and Al, and to Zr of the species; its sort is unchecked against measurements", "r²SCAN": 1.75, "HSE06": 1.73, "PBEsol": 1.61}], "agreement": {"margin": 0.1, "all methods": {"on_each_member's_sign": {"agree": 2, "disagree": 0}, "on_each_pair's_order": {"agree": 1, "disagree": 0}}, "HSE06 against r²SCAN": {"on_each_member's_sign": {"agree": 2, "disagree": 0}, "on_each_pair's_order": {"agree": 1, "disagree": 0}, "mean_difference": 0.01, "mean_absolute_difference_as_percent_of_the_mean_size": 2.3, "mean_absolute_difference_in_changes_between_members_as_percent_of_their_mean_size": 7.0}, "PBEsol against r²SCAN": {"on_each_member's_sign": {"agree": 2, "disagree": 0}, "on_each_pair's_order": {"agree": 1, "disagree": 0}, "mean_difference": -0.105, "mean_absolute_difference_as_percent_of_the_mean_size": 8.0, "mean_absolute_difference_in_changes_between_members_as_percent_of_their_mean_size": 8.1}}}]}